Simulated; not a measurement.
{"formula": "PdPtGa", "space_group": "Pnma", "property": "orbital make-up of the electronic states", "method": {"name": "r²SCAN, with Löwdin's projections of the states", "program": "our DFT code", "known_error": "In our tests on 61 crystals, our DFT code and VASP agreed within 0.05 eV on a centre and 1 point on a share nine times in ten, but another choice of orbitals often changes a share by 10 to 60% of itself, and typically moves a centre by 0.1 eV, or by 0.3 for an early metal's d and 0.7 for a metal's p."}, "notes": ["Our DFT code projects the states on free atoms' orbitals, made orthogonal by Löwdin's method, and our own script averages over energy, so counts and shares are approximate.", "A shell's centre is the mean energy of the middle 80% of its filled states, over all its element's atoms, and its marks are the means around their 10% and 90% points. Its count includes its share of the bonds, so a formally empty shell has one too.", "Energies are from the Fermi level, and states are counted down to −12 eV, or −17 for Ga 4s and Ga 4p. A shell may have gaps between its marks, so its centre is a mean and needn't be a level. Weight in a distant band can pull a mark far out, and the centre too.", "Densities of states are of both spins, and are converged to about 5%, except beside narrow peaks and in dips. Those at the Fermi level are averaged over about 0.1 eV, so beside a steep edge they take in its tail.", "The rest of the states lies in shells that aren't named, such as most elements' outer s, or in no orbital, as between the atoms. Most metals' empty p shells aren't projected on, so their neighbours' counts and shares take in part of that weight.", "These states are calculated without spin–orbit coupling, which would split Pt 5d."], "values": {"filled_shells": {"Pd 4d": {"electrons_per_atom": 9.3, "centre_eV": -3.23, "lower_mark_eV": -5.4, "upper_mark_eV": -1.4}, "Pt 5d": {"electrons_per_atom": 9.0, "centre_eV": -3.37, "lower_mark_eV": -5.6, "upper_mark_eV": -1.3}, "Ga 4s": {"electrons_per_atom": 1.1, "centre_eV": -7.41, "lower_mark_eV": -9.5, "upper_mark_eV": -1.9}, "Ga 4p": {"electrons_per_atom": 2.1, "centre_eV": -4.39, "lower_mark_eV": -7.5, "upper_mark_eV": -1.1}}, "states_at_the_fermi_level_per_eV_per_atom": 0.34, "mean_states_per_eV_per_atom_in_ranges_from_the_fermi_level": {"−1.5 to 0 eV": 0.57, "−0.3 to 0 eV": 0.33, "0 to 0.3 eV": 0.35, "0 to 1.5 eV": 0.29}, "shares_at_the_fermi_level_percent": {"Pt 5d": 29, "Ga 4p": 27, "Pd 4d": 27, "Ga 4s": 7, "the rest": 11}, "states_at_the_fermi_level_per_eV_per_atom_of_its_element": {"Pd 4d": 0.27, "Pt 5d": 0.3, "Ga 4s": 0.07, "Ga 4p": 0.28}}, "structure": {"cell": {"a": 5.481, "b": 4.083, "c": 7.887}, "sites": [["Pd", "4c", 0.1598, 0.25, 0.0686], ["Pt", "4c", 0.0397, 0.25, 0.71], ["Ga", "4c", 0.1948, 0.25, 0.3971]], "relaxed_in": "r²SCAN", "starting_structure": "a calculated one from the Open Quantum Materials Database"}, "ground_state": {"method": "r²SCAN", "program": "our DFT code", "energy_above_hull_meV_per_atom": 16, "magnetic_order": "none"}, "notes_on_the_results": {"notes": ["Within 1.5 eV of the Fermi level the density of states, per eV and atom and averaged over about 0.1 eV, is highest (0.99) at the lower end of that range. Within 1.5 eV of the Fermi level it is lowest (0.20) at +0.60 eV.", "The remaining notes are on the crystal's structure and ground state.", "The crystal lies 16 meV per atom above another structure of this formula, one from Alexandria in space group Pnma too but with its atoms arranged differently."]}, "run_times": {"this_property": ["Our DFT code, r²SCAN single point with density of states (12 atoms, 315 k-points, 1,728-point k-mesh for the density of states): 47 s on 16 vCPUs (Intel Xeon)."]}}